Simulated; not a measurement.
{"formula": "YMgGaS4", "space_group": "Imma", "property": "infrared spectrum", "method": {"name": "r²SCAN, from the harmonic vibrations at Γ and the Born charges", "program": "dft", "known_error": "In our tests of r²SCAN on 200 measured infrared and Raman lines of 41 crystals, half of the frequencies were within 1.6% and nine in ten within 7%, soft ones worst, but no intensity was compared with a measurement."}, "notes": ["By symmetry, the optical modes are 5Ag + 2B1g + 4B2g + 4B3g, seen in Raman spectra alone; 8B1u + 6B2u + 6B3u, seen in infrared spectra alone; and 4Au, seen in neither.", "Only a few kinds of bond are examined in naming a mode's motion, so it may also stretch others.", "The lines are at their harmonic, transverse frequencies. Stability away from Γ wasn't calculated. Intensities are areas, averaged over directions and for a mole of the formula as it's written. A relative one has the largest as 100, and is null where symmetry forbids the line. Brackets give the direction of the field that is absorbed. Only the main shares of the kinetic energy are given."], "caution": "Some of these results are doubtful; see the notes after them.", "values": {"infrared_active_lines": 20, "strongest_line_cm-1": 214, "its_intensity_km_per_mol": 854, "total_intensity_km_per_mol": 3942, "highest_polar_longitudinal_frequency_cm-1": 394, "lines": [{"frequency_cm-1": 71, "symmetry": "B3u (∥ a)", "relative_intensity": 0, "raman_active": false, "kinetic_energy": "Y 67%, S 23%"}, {"frequency_cm-1": 73, "symmetry": "Au", "relative_intensity": null, "raman_active": false, "kinetic_energy": "Y 68%, S 25%"}, {"frequency_cm-1": 89, "symmetry": "B2u (∥ b)", "relative_intensity": 0, "raman_active": false, "kinetic_energy": "Mg 40%, S 36%, Y 23%"}, {"frequency_cm-1": 96, "symmetry": "B3u (∥ a)", "relative_intensity": 0, "raman_active": false, "kinetic_energy": "Y 43%, Ga 31%, S 22%"}, {"frequency_cm-1": 113, "symmetry": "B1u (∥ c)", "relative_intensity": 0, "raman_active": false, "kinetic_energy": "Ga 32%, Y 26%, S 24%"}, {"frequency_cm-1": 118, "symmetry": "B2g", "relative_intensity": null, "raman_active": true, "kinetic_energy": "Ga 58%, S 42%", "motion": "shifts GaS₄ groups"}, {"frequency_cm-1": 118, "symmetry": "B2u (∥ b)", "relative_intensity": 7, "raman_active": false, "kinetic_energy": "S 46%, Ga 34%, Mg 19%", "motion": "bends GaS₄ groups"}, {"frequency_cm-1": 122, "symmetry": "Ag", "relative_intensity": null, "raman_active": true, "kinetic_energy": "Ga 55%, S 45%", "motion": "shifts GaS₄ groups"}, {"frequency_cm-1": 130, "symmetry": "B3g", "relative_intensity": null, "raman_active": true, "kinetic_energy": "Ga 53%, S 47%"}, {"frequency_cm-1": 134, "symmetry": "B1u (∥ c)", "relative_intensity": 3, "raman_active": false, "kinetic_energy": "Y 48%, S 29%, Mg 19%"}, {"frequency_cm-1": 139, "symmetry": "Au", "relative_intensity": null, "raman_active": false, "kinetic_energy": "Mg 60%, S 27%"}, {"frequency_cm-1": 165, "symmetry": "B1g", "relative_intensity": null, "raman_active": true, "kinetic_energy": "S 100%"}, {"frequency_cm-1": 184, "symmetry": "B3g", "relative_intensity": null, "raman_active": true, "kinetic_energy": "S 70%, Ga 30%", "motion": "turns GaS₄ groups"}, {"frequency_cm-1": 194, "symmetry": "Ag", "relative_intensity": null, "raman_active": true, "kinetic_energy": "S 76%, Ga 24%", "motion": "bends GaS₄ groups"}, {"frequency_cm-1": 210, "symmetry": "B2g", "relative_intensity": null, "raman_active": true, "kinetic_energy": "S 88%", "motion": "turns GaS₄ groups"}, {"frequency_cm-1": 212, "symmetry": "B1g", "relative_intensity": null, "raman_active": true, "kinetic_energy": "S 100%", "motion": "stretches Y–S"}, {"frequency_cm-1": 214, "symmetry": "B3u (∥ a)", "relative_intensity": 100, "raman_active": false, "kinetic_energy": "S 59%, Y 26%", "motion": "stretches Y–S"}, {"frequency_cm-1": 216, "symmetry": "B1u (∥ c)", "relative_intensity": 56, "raman_active": false, "kinetic_energy": "S 47%, Y 38%, Mg 15%", "motion": "stretches Mg–S and Y–S"}, {"frequency_cm-1": 230, "symmetry": "B2u (∥ b)", "relative_intensity": 14, "raman_active": false, "kinetic_energy": "Mg 36%, S 23%, Y 21%", "motion": "stretches Mg–S"}, {"frequency_cm-1": 230, "symmetry": "B3u (∥ a)", "relative_intensity": 1, "raman_active": false, "kinetic_energy": "S 66%, Mg 24%", "motion": "turns GaS₄ groups"}, {"frequency_cm-1": 231, "symmetry": "Au", "relative_intensity": null, "raman_active": false, "kinetic_energy": "S 67%, Mg 26%", "motion": "turns GaS₄ groups"}, {"frequency_cm-1": 232, "symmetry": "B2u (∥ b)", "relative_intensity": 0, "raman_active": false, "kinetic_energy": "S 63%, Mg 25%", "motion": "turns GaS₄ groups"}, {"frequency_cm-1": 245, "symmetry": "B3g", "relative_intensity": null, "raman_active": true, "kinetic_energy": "S 96%", "motion": "bends GaS₄ groups"}, {"frequency_cm-1": 251, "symmetry": "B1u (∥ c)", "relative_intensity": 0, "raman_active": false, "kinetic_energy": "Mg 46%, Ga 20%, Y 19%", "motion": "stretches Mg–S"}, {"frequency_cm-1": 253, "symmetry": "Ag", "relative_intensity": null, "raman_active": true, "kinetic_energy": "S 92%", "motion": "bends GaS₄ groups"}, {"frequency_cm-1": 261, "symmetry": "B2g", "relative_intensity": null, "raman_active": true, "kinetic_energy": "S 82%, Ga 18%"}, {"frequency_cm-1": 266, "symmetry": "B1u (∥ c)", "relative_intensity": 4, "raman_active": false, "kinetic_energy": "S 70%"}, {"frequency_cm-1": 266, "symmetry": "Au", "relative_intensity": null, "raman_active": false, "kinetic_energy": "S 82%", "motion": "bends GaS₄ groups"}, {"frequency_cm-1": 271, "symmetry": "B3u (∥ a)", "relative_intensity": 0, "raman_active": false, "kinetic_energy": "Mg 37%, Ga 35%, Y 18%"}, {"frequency_cm-1": 280, "symmetry": "B2u (∥ b)", "relative_intensity": 81, "raman_active": false, "kinetic_energy": "Mg 56%, S 26%, Ga 18%", "motion": "stretches Mg–S"}, {"frequency_cm-1": 295, "symmetry": "B1u (∥ c)", "relative_intensity": 78, "raman_active": false, "kinetic_energy": "S 51%, Mg 34%"}, {"frequency_cm-1": 301, "symmetry": "B3u (∥ a)", "relative_intensity": 52, "raman_active": false, "kinetic_energy": "S 78%", "motion": "stretches Ga–S antisymmetrically"}, {"frequency_cm-1": 303, "symmetry": "B2u (∥ b)", "relative_intensity": 52, "raman_active": false, "kinetic_energy": "S 65%, Y 19%, Mg 16%", "motion": "stretches Y–S"}, {"frequency_cm-1": 304, "symmetry": "B1u (∥ c)", "relative_intensity": 12, "raman_active": false, "kinetic_energy": "Mg 51%, S 38%", "motion": "stretches Mg–S and Y–S"}, {"frequency_cm-1": 307, "symmetry": "Ag", "relative_intensity": null, "raman_active": true, "kinetic_energy": "S 87%", "motion": "stretches Ga–S antisymmetrically"}, {"frequency_cm-1": 308, "symmetry": "B3g", "relative_intensity": null, "raman_active": true, "kinetic_energy": "S 87%", "motion": "stretches Ga–S antisymmetrically"}, {"frequency_cm-1": 319, "symmetry": "B2g", "relative_intensity": null, "raman_active": true, "kinetic_energy": "S 87%", "motion": "stretches Ga–S antisymmetrically"}, {"frequency_cm-1": 362, "symmetry": "B1u (∥ c)", "relative_intensity": 0, "raman_active": false, "kinetic_energy": "S 84%", "motion": "stretches Ga–S symmetrically"}, {"frequency_cm-1": 370, "symmetry": "Ag", "relative_intensity": null, "raman_active": true, "kinetic_energy": "S 100%", "motion": "stretches Ga–S symmetrically"}]}, "structure": {"cell": {"a": 7.557, "b": 7.541, "c": 10.639}, "sites": [["Y", "4c", 0.25, 0.25, 0.25], ["Mg", "4a", 0, 0, 0], ["Ga", "4e", 0, 0.25, 0.6199], ["S", "8h", 0, 0.0055, 0.7533], ["S", "8i", 0.2413, 0.25, 0.9958]], "relaxed_in": "r²SCAN", "starting_structure": "a calculated one from the Alexandria database"}, "ground_state": {"method": "r²SCAN", "program": "dft", "energy_above_hull_meV_per_atom": 70, "magnetic_order": "none"}, "notes_on_the_results": {"notes": ["The second strongest line, at 280 cm⁻¹, is 81% as strong as the strongest, so a small error could make them change places.", "The Born charges, as means over directions and each element's atoms, are 3.87 for Y, 2.35 for Mg, 3.25 for Ga and −2.37 for S. A line's dipole needn't follow from the mean Born charges, since their principal values run from −3.69 to −1.54 for S.", "The remaining notes are on the crystal's structure and ground state.", "At its size, the gap in r²SCAN is typically 20 to 40% too narrow, by our tests, and can be under half the real one."]}, "run_times": {"this_property": ["r²SCAN DFPT Γ-point phonons, permittivity and Born charges with their ground state (14 atoms, 4×4×4 k-mesh, 6×6×6 k-mesh for the density and further k-points of its own for the field's response): 2.0 min on 16 vCPUs (Intel Xeon)."]}}